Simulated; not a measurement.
{"formula": "Ge5Te4S", "space_group": "Imm2", "property": "Pockels effect", "method": {"name": "r²SCAN perturbation theory for χ⁽²⁾, the Raman tensors and the Born charges, and r²SCAN+rVV10 finite displacements for the vibrations at Γ, in a clamped cell at 0 K and at low optical frequency", "program": "The DFT code, with our own scripts for combining those by Veithen, Gonze and Ghosez's formula", "known_error": "The error of these figures isn't known, since our tests against measurement counted no such run."}, "notes": ["The values leave out spin–orbit coupling."], "caution": "Some of these results are doubtful; see the notes after them.", "values": {"largest_r_pm_per_V": null, "largest_n3r_pm_per_V": null, "largest_n3r_over_the_permittivity_along_the_field_pm_per_V": null}, "structure": {"cell": {"a": 4.07, "b": 29.217, "c": 4.345}, "sites": [["Ge", "2a", 0, 0, 0], ["Ge", "4d", 0, 0.2, 0.0633], ["Ge", "4d", 0, 0.4055, 0.0676], ["Te", "4d", 0, 0.099, 0.1328], ["Te", "4d", 0, 0.3021, 0.1307], ["S", "2b", 0, 0.5, 0.1501]], "relaxed_in": "r²SCAN+rVV10", "starting_structure": "a calculated one from the Alexandria database"}, "ground_state": {"method": "r²SCAN+rVV10", "program": "dft", "energy_above_hull_meV_per_atom": 73, "magnetic_order": "none"}, "notes_on_the_results": {"notes": ["This run failed a check, so its figures are only in these notes, as calculated, and aren't given as values. In r²SCAN+rVV10 the least direct gap is only 0.45 eV, under our limit of 0.7 eV, below which a response of third order depends strongly on the gap, and may not be converged.", "No r is given. A vibration at Γ is imaginary, at 68i cm⁻¹, so in r²SCAN+rVV10 the crystal would distort, unless zero-point motion or heat holds it. The ions' response is given only at a minimum. That vibration's kinetic energy is 66% Ge, 22% S and 12% Te. Moving the atoms along the vibration at 68i cm⁻¹ would lower the space group to Cm.", "The electrons' response keeps r²SCAN's own gap, which is about 0.5 eV on its k-mesh, though a mesh can miss the band edges. Their part of r doesn't rest on the vibrations, and in its own best directions reaches 9.64 pm/V. Their refractive index at low frequency is 5.963 for light polarised along a, 7.050 along b and 5.519 along c.", "The remaining notes are on the crystal's structure and ground state.", "In r²SCAN+rVV10, a gap as narrow as this crystal's is often half the real one, or less."]}, "run_times": {"this_property": ["r²SCAN DFPT Raman tensors and χ⁽²⁾ with their ground state (10 atoms, 49 k-points, 576-point k-mesh for the density and further k-points of its own for the field's response): 2.1 h on 16 vCPUs (AMD EPYC).", "r²SCAN+rVV10 finite-difference Γ-point phonons with their ground state (10 atoms, 192 k-points): 5.4 min on 16 vCPUs (AMD EPYC).", "r²SCAN DFPT permittivity and Born charges with their ground state (10 atoms, 192 k-points, 1,152-point k-mesh for the density and further k-points of its own for the field's response): 3.5 min on 16 vCPUs (AMD EPYC).", "Together these used 36 vCPU-hours."]}}